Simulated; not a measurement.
{"formula": "CaNb2O4", "space_group": "Pbcm", "property": "large polarons", "method": {"name": "r²SCAN, by Fröhlich's model and Feynman's solution of it, from the band masses, the Born charges and the vibrations at Γ", "program": "dft", "known_error": "In our tests on six simple semiconductors and halides, the electrons' coupling lay within 20% of the value that follows from measurements in five (listed by Devreese, arXiv:cond-mat/0004497) and was half of it in CuCl (whose measured phonon we took from memory), and holes, edges of d or f bands and compounds of Pb, Bi or Po weren't tested."}, "notes": ["Masses are in electron masses, at the polar phonons' energy from each band edge, and α is the Fröhlich coupling. The model leaves out short-range forces, which can trap a carrier whatever its α.", "Here k is in the reciprocal vectors of the cell that is given.", "The remaining notes are on the crystal's structure and ground state.", "The gap in r²SCAN is typically 20 to 30% too narrow, by our tests."], "values": {"electron_frohlich_coupling": 0.736, "electron_polaron_binding_meV": 42, "electron_polaron_mass_m_e": 1.4, "hole_frohlich_coupling": 0.627, "hole_polaron_binding_meV": 36, "hole_polaron_mass_m_e": 0.79, "mean_longitudinal_polar_phonon_meV": 57}, "structure": {"cell": {"a": 5.058, "b": 11.896, "c": 5.844}, "sites": [["Ca", "4d", 0.1914, 0.0038, 0.25], ["Nb", "4c", 0.3441, 0.25, 0], ["Nb", "4d", 0.1596, 0.7463, 0.25], ["O", "4d", 0.4859, 0.8565, 0.25], ["O", "4d", 0.494, 0.6401, 0.25], ["O", "8e", 0.0075, 0.1378, 0.5043]], "relaxed_in": "r²SCAN", "starting_structure": "a measured one from the Crystallography Open Database"}, "ground_state": {"method": "r²SCAN", "program": "dft", "energy_above_hull_meV_per_atom": 0, "magnetic_order": "none"}, "notes_on_the_results": {"notes": ["ε∞ is 7.92 and ε₀ is 11.7, and 1/ε∞ − 1/ε₀, as a mean over directions, is 0.0464. The longitudinal polar modes that screen most lie between 39 and 85 meV.", "Electrons, at a point near k = (0, 0, 0.33): the conductivity mass is 1.2, and α uses ⟨√m⟩² = 1.0. Summed over the polar modes, α is 0.74, and with a mean phonon of 57 meV the length √(ħ/2mω) is 8.0 Å. The polaron is bound by 42.0 meV, and its mass is 1.4. Another valley at a point near k = (0.2, 0, 0.18), 0.05 eV further from the gap, is left out.", "Holes, at Γ: the conductivity mass is 0.71, and α uses ⟨√m⟩² = 0.69. Summed over the polar modes, α is 0.63, and with a mean phonon of 57 meV the length √(ħ/2mω) is 9.8 Å. The polaron is bound by 36.0 meV, and its mass is 0.79.", "Each band within 0.12 eV of an edge is calculated out to 0.4 Å⁻¹ from it, and interpolated smoothly between the calculated directions. The conductivity mass is from the carriers' mean squared speed in those bands, by Boltzmann's weights. Their kT is set to two fifths of the phonons' energy, so that a parabolic band's current would be carried at that energy.", "For the coupling and the range of masses, a band is taken as a parabola in each direction, which understates α and the polaron's mass where it flattens further out. Where it doesn't reach the phonons' energy, the parabola is fitted where it comes nearest to that, and is rough. In the coupling, a split-off band counts by its Boltzmann factor at 300 K, or is left out if it's over 0.04 eV away and flat in some direction. A polaron's mass is the conductivity mass times the factor that Feynman's whole solution gives for the ellipsoid that best fits its band."]}, "run_times": {"this_property": ["r²SCAN DFPT Γ-point phonons, permittivity and Born charges with their ground state (28 atoms, 48 k-points, 720-point k-mesh for the field's response in a reduced basis): 13 min on 16 vCPUs (AMD EPYC).", "r²SCAN single point with band energies, 2 runs (28 atoms, 24 k-points): 10 s (bands at 56 k-points) and 28 s (bands at 106 k-points) on 16 vCPUs.", "r²SCAN single point with band energies, 3 runs (28 atoms, 24 k-points): from 30 s (bands at 1 k-point) to 41 s (bands at 10 k-points) on 4 vCPUs (Intel Xeon), summing to 1.8 min.", "Together these used 3.7 vCPU-hours."]}}